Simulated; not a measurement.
{"formula": "Cr2GeVS6", "space_group": "R3", "property": "orbital make-up of the electronic states", "method": {"name": "r²SCAN, with Löwdin's projections of the states", "program": "our DFT code", "known_error": "In our tests on 61 crystals, our DFT code and VASP agreed within 0.05 eV on a centre and 1 point on a share nine times in ten, but another choice of orbitals often changes a share by 10 to 60% of itself, and typically moves a centre by 0.1 eV, or by 0.3 for an early metal's d and 0.7 for a metal's p."}, "notes": ["Our DFT code projects the states on free atoms' orbitals, made orthogonal by Löwdin's method, and our own script averages over energy, so counts and shares are approximate.", "A shell's centre is the mean energy of the middle 80% of its filled states, over all its element's atoms, and its marks are the means around their 10% and 90% points. Its count includes its share of the bonds, so a formally empty shell has one too.", "Energies are from the valence-band top, and states are counted down to −17 eV. A shell may have gaps between its marks, so its centre is a mean and needn't be a level. Weight in a distant band can pull a mark far out, and the centre too.", "The shares of the highest filled and the lowest empty state are means over any states that are degenerate with them. Those within 0.3 eV can differ, since a flatter band nearby can outweigh that state.", "The rest of the states lies in shells that aren't named, such as most elements' outer s, or in no orbital, as between the atoms. Most metals' empty p shells aren't projected on, so their neighbours' counts and shares take in part of that weight.", "The remaining notes are on the crystal's structure and ground state.", "r²SCAN can choose the wrong magnetic order, or give one to a crystal that really has none."], "caution": "The crystal's structure or ground state is in some doubt; see the notes after the results.", "structure": {"cell": {"a": 6.077, "c": 16.396}, "sites": [["Cr", "3a", 0, 0, 0], ["Cr", "3a", 0, 0, 0.5012], ["Ge", "3a", 0, 0, 0.1926], ["V", "3a", 0, 0, 0.6907], ["S", "9b", 0.0086, 0.6967, 0.0944], ["S", "9b", 0.0071, 0.3134, 0.5933]], "relaxed_in": "r²SCAN", "starting_structure": "a calculated one from the Alexandria database"}, "values": {"filled_shells": {"Cr 3d": {"electrons_per_atom": 4.7, "centre_eV": -2.82, "lower_mark_eV": -6.0, "upper_mark_eV": -1.3}, "Ge 4s": {"electrons_per_atom": 1.4, "centre_eV": -9.38, "lower_mark_eV": -15.0, "upper_mark_eV": -2.3}, "Ge 4p": {"electrons_per_atom": 2.1, "centre_eV": null, "lower_mark_eV": null, "upper_mark_eV": -2.5}, "V 3d": {"electrons_per_atom": 3.7, "centre_eV": -1.45, "lower_mark_eV": -5.3, "upper_mark_eV": -0.1}, "S 3p": {"electrons_per_atom": 4.6, "centre_eV": -3.62, "lower_mark_eV": -6.1, "upper_mark_eV": -1.5}}, "shares_within_0.3_eV_of_the_valence_band_top_percent": {"V 3d": 68, "S 3p": 18, "Cr 3d": 8, "Ge 4s": 2, "Ge 4p": 2, "the rest": 4}, "shares_within_0.3_eV_of_the_conduction_band_bottom_percent": {"S 3p": 30, "Cr 3d": 28, "V 3d": 19, "Ge 4s": 15, "Ge 4p": 1, "the rest": 7}, "shares_of_the_highest_filled_state_percent": {"V 3d": 73, "S 3p": 17, "Cr 3d": 6, "Ge 4p": 1, "the rest": 3}, "shares_of_the_lowest_empty_state_percent": {"S 3p": 34, "V 3d": 21, "Cr 3d": 20, "Ge 4s": 17, "Ge 4p": 1, "the rest": 7}}, "ground_state": {"method": "r²SCAN", "program": "our DFT code", "energy_above_hull_meV_per_atom": 83, "magnetic_order": "antiferromagnetic"}, "notes_on_the_results": {"notes": ["Part of Ge 4p lies far down, among the s bands, which pull its lower mark down to −13.8 eV, and can pull its centre too, which comes out at −7.24 eV, so neither is given as a value.", "The remaining notes are on the crystal's structure and ground state.", "In its magnetic order, a distortion strains the crystal by up to 0.5% and shifts atoms by up to 0.02 Å, which is averaged out in the structure that is given.", "Without a U, the gap in r²SCAN of a compound with moments on an open d shell can be several times too narrow."]}, "run_times": {"this_property": ["Our DFT code, r²SCAN single point with density of states (20 atoms, 100 k-points, 567-point k-mesh for the density of states, spin-polarised): 5.7 min on 16 vCPUs (AMD EPYC)."]}}